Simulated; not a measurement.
{"formula": "Sr2TaN3", "space_group": "C2/c", "property": "quasiparticle band gap", "method": {"name": "G₀W₀ from r²SCAN, without phonons or spin–orbit coupling, but for the values that name the coupling", "program": "dft", "known_error": "In our tests on nine chalcogenides, nitrides and silicides of early transition metals, G₀W₀ from r²SCAN missed the measured gap by 0.15 eV on average, and was usually too wide."}, "notes": ["For the gap with spin–orbit coupling, each band edge is moved as the coupling moves it in r²SCAN.", "Excitons absorb light below this gap: by some tens of meV in a covalent semiconductor, by up to several tenths of an eV in an oxide, and by 1 to 4 eV where molecular ions or separate groups, such as NO₂⁻ or VO₄³⁻, hold them.", "The DFT code gives the quasiparticle levels, and our own scripts extrapolate them in plane waves and k-points and interpolate them onto a denser mesh of k-points.", "Coordinates of k are in the reciprocal axes of the conventional cell."], "caution": "Some of these results are doubtful; see the notes after them.", "structure": {"cell": {"a": 6.014, "b": 11.276, "c": 12.593, "beta": 92.23}, "sites": [["Sr", "8f", 0.2309, 0.116, 0.4234], ["Sr", "8f", 0.2445, 0.2013, 0.8594], ["Ta", "8f", 0.2347, 0.4982, 0.3364], ["N", "4e", 0, 0.5822, 0.25], ["N", "4e", 0, 0.9999, 0.25], ["N", "8f", 0.1714, 0.3373, 0.3745], ["N", "8f", 0.2117, 0.0934, 0.0411]], "relaxed_in": "r²SCAN", "starting_structure": "a measured one from the Crystallography Open Database"}, "values": {"band_gap_eV": 3.8, "gap_type": "indirect, but nearly direct", "valence_top_at": "zone-boundary point k = (0, 1, 0)", "conduction_bottom_at": "Γ", "least_direct_gap_eV": 3.85, "least_direct_gap_at": "near k = (0, 0.71, 0)", "numerical_error_eV": 0.06, "quasiparticle_weight_at_valence_top": 0.76, "quasiparticle_weight_at_conduction_bottom": 0.8, "gap_between_the_same_states_in_r²SCAN_eV": 2.94, "gap_between_the_same_states_with_bare_exchange_eV": 10.1, "band_gap_with_spin_orbit_eV": 3.79, "least_direct_gap_with_spin_orbit_eV": 3.83}, "ground_state": {"method": "r²SCAN", "program": "dft", "energy_above_hull_meV_per_atom": 0, "band_gap_eV": 2.9, "band_gap_with_spin_orbit_eV": 2.89, "magnetic_order": "none"}, "notes_on_the_results": {"notes": ["Other k-points, in another valley or along a flat band, lie so near an edge in energy that whether the gap is direct is too close to tell. Taken at face value, the valence band is 0.03 eV lower at a point near k = (0.14, 0.86, 0.36) than at the zone-boundary point k = (0, 1, 0), and the conduction band is 0.02 eV higher at a point near k = (0, 0.64, 0) than at Γ.", "In r²SCAN the conduction-band bottom is at a point near k = (0, 0.71, 0), where G₀W₀'s band is too near its own bottom to tell which is lower.", "On 24 k-points, with the screening and the empty bands cut off at 100 eV, G₀W₀'s gap is an unconverged 3.56 eV. Extrapolating the mesh, from 9 and 24 points, changes that by −0.01 eV. Extrapolating the basis, by runs with harder PAW files and cutoffs of up to 260 eV on a coarser mesh, and by a remainder that is fitted to higher cutoffs in small cells, changes it by +0.26 eV. The numerical error is about ±0.06 eV, mostly from the basis.", "Spin–orbit coupling changes r²SCAN's gap by under 0.02 eV.", "The remaining notes are on the crystal's structure and ground state.", "An estimate puts this formula's other structure higher. It rests on a stored DFT result in the DFT code's r²SCAN+rVV10, shifted by a fit to the scale of the DFT code's r²SCAN. Only the shift depends on a structure that a learned potential relaxed."]}, "run_times": {"this_property": ["G₀W₀@r²SCAN quasiparticle energies with their ground state, 3 runs (24 atoms): from 20 s (9 k-points, 1,065 bands, 100 eV screening cutoff) to 43 s (4 k-points, 2,177 bands, 165 eV screening cutoff) on 16 vCPUs (AMD EPYC), summing to 92 s.", "G₀W₀@r²SCAN quasiparticle energies with their ground state, 2 runs (24 atoms): 63 s (24 k-points, 1,065 bands, 100 eV screening cutoff) and 2.9 min (4 k-points, 4,186 bands, 260 eV screening cutoff) on 60 vCPUs (Intel Xeon).", "G₀W₀@r²SCAN quasiparticle energies with their ground state (24 atoms, 4 k-points, 1,065 bands, 100 eV screening cutoff): 43 s on 4 vCPUs (AMD EPYC).", "r²SCAN single point with band energies, 2 runs (24 atoms, 24 k-points): 18 s (bands at 9 k-points) and 19 s (bands at 5 k-points) on 4 vCPUs.", "r²SCAN+SOC single point with band energies (24 atoms, 24 k-points, with a search for the band edges over many further k-points): 27 s on 16 vCPUs (AMD EPYC).", "Together these used 4.6 vCPU-hours."]}}